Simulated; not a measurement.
{"title": "The residual resistivity of TiSi2 (C54) with Hf on sites of Ti, 24.8 for each 100 of all its sites, which is 74% of its Ti sites", "composition, at.%": {"Ti": 8.6, "Si": 66.7, "Hf": 24.8}, "the perfect crystal": "TiSi2 (C54), Fddd (70)", "series": ["The residual resistivity of TiSi2 (C54) with Hf on sites of Ti", "The residual resistivity of TiSi2 (C54) with defects, about 25 for each 100 of all the crystal's sites", "The residual resistivity of silicides with Hf on sites of the other element, about 25 for each 100 of all the crystal's sites"], "method": "The Kubo–Greenwood formula, summed by our own script on the levels and velocities of plane-wave PAW DFT in VASP 6.6.1, in r²SCAN, PBEsol and LDA, all on structures that PBEsol relaxed at 400 eV on 2×2×2 k-points. Each method has one self-consistent run on each cell, on 8 other inequivalent k-points, at 400 eV, with a Gaussian smearing of 0.1 eV and the PBE PAW datasets Si, Ti_pv and Hf_pv. The runs have no spin, and no moments were tried. A periodic cell conducts perfectly by itself, so each one's conductivity, as a mean over directions, was summed with an added scattering rate η of 0.1 to 0.5 eV (a Lorentzian's half width), and fitted to 1/(ρ + aη) + cη. The result is the cells' mean ρ, and the extrapolation is our own. The atoms are at rest, so it leaves out phonons, as well as grain boundaries, surfaces, spin–orbit coupling and localisation beyond the cell.", "structures found by": "Three supercells of different shapes each had 70 Ti and 140 Si sites. In each, 52 random Ti atoms were replaced by Hf. Each cell was shaken and relaxed on the learned potential PET-MAD, and PBEsol then relaxed its atoms and its cell. The disorder is frozen in, and wasn't annealed. We didn't calculate whether the crystal would hold so much, or would hold it in this form, so a real film may instead have other defects, clusters or a second phase.", "our tests": "We compared about 680 of our results with about 3 defects for each 100 sites, in PBEsol, with the dilute limit by another method and program, which they needn't match exactly. In hosts with ample carriers, about 530 defects with no spin gave a median of 0.99 times that limit, with four fifths between 0.78 and 1.22 times, and all between 0.3 and 2.5. Another 70 weak scatterers, whose limit is under 5 µΩ·cm, gave 0.8 to 2.3 times, and 34 that were run with spin 0.2 to 1.9. In semimetals and other hosts with few carriers, 46 gave 0.1 to 3.3 times. That leaves out the cases that we call unresolved and ten whose guests lay in another place, and no larger amount was compared. The functionals share these errors, so their spread is no bound on them.", "lab check": "This method narrowly passed its lab check on crystals. r²SCAN (or PBEsol, for three with moments) was off by a factor of 1.32 on average, where our limit for passing is 1.35, against the measured residual resistivities of 21 crystals with 2 to 26% of vacancies or solutes. It gave 0.6 to 1.3 times the measured value, but 3.5 times for one nitride whose perfect crystal is unstable. It put in the right order all ten pairs that differ only in amount, and whose measured values differ by over 20%. None had interstitials or exchanged atoms, and none was of NiAl, TiN, Ru, Mo, Rh or Ir.", "doubts": ["Some of these results are doubtful; see the notes after them."], "the methods' range, as % of their mean": 0, "each element's rough share of the states at the Fermi level within the atoms' spheres, in r²SCAN, %": {"Ti": 28, "Si": 25, "Hf": 47}, "the first cell": {"vectors, Å": [[-4.947, -12.657, 4.385], [4.95, 4.224, 13.173], [-12.377, 8.444, 4.393]], "atoms, Å": [["Si", -16.08, -3.41, 10.98], ["Si", -3.74, -9.13, 6.52], ["Si", -14.79, -2.92, 13.16], ["Si", -2.51, -5.57, 8.74], ["Si", -3.77, -3.46, 6.59], ["Si", -3.77, -0.81, 6.6], ["Si", -2.5, -2.9, 8.8], ["Si", -2.49, 2.92, 8.77], ["Si", -1.24, 0.78, 6.59], ["Si", -1.24, 3.44, 6.58], ["Si", 0.0, 1.34, 8.78], ["Si", -4.97, -5.55, 13.21], ["Si", -3.7, -7.65, 10.97], ["Si", -3.72, -4.99, 10.99], ["Si", -2.46, -7.1, 13.23], ["Si", -2.46, -1.36, 13.23], ["Si", -1.24, -3.43, 10.99], ["Si", -1.25, -0.78, 10.99], ["Si", -0.02, -2.88, 13.24], ["Si", 0.01, 2.92, 13.18], ["Si", 1.25, 0.8, 10.98], ["Si", 1.25, 3.49, 10.97], ["Si", 2.49, 1.33, 13.17], ["Si", -2.46, -5.54, 17.5], ["Si", -1.18, -7.63, 15.32], ["Si", -1.2, -4.95, 15.41], ["Si", -4.91, -11.25, 4.33], ["Si", -4.96, -5.63, 4.38], ["Si", 1.2, -3.48, 15.42], ["Si", 1.23, -0.83, 15.38], ["Si", -2.53, -7.08, 4.38], ["Si", -2.48, -1.32, 4.4], ["Si", -1.23, -3.49, 2.2], ["Si", -1.23, -0.79, 2.19], ["Si", -12.37, 5.54, 8.79], ["Si", -4.94, -9.76, 8.77], ["Si", -6.24, 0.77, 6.58], ["Si", -6.23, 3.42, 6.59], ["Si", -5.0, 1.35, 8.83], ["Si", -9.87, -5.54, 13.2], ["Si", -3.71, 5.0, 6.57], ["Si", -8.64, -4.97, 11.01], ["Si", -2.5, 5.62, 8.82], ["Si", -7.4, -1.39, 13.23], ["Si", -6.21, -3.45, 11.03], ["Si", -6.2, -0.74, 10.98], ["Si", -5.01, -2.89, 13.22], ["Si", -4.97, 2.87, 13.14], ["Si", -3.76, 0.82, 10.98], ["Si", -3.75, 3.48, 10.98], ["Si", -2.47, 1.32, 13.17], ["Si", -2.49, 7.1, 13.11], ["Si", -1.25, 5.06, 10.98], ["Si", -6.22, -4.94, 15.32], ["Si", 0.02, 5.59, 13.11], ["Si", -4.95, -1.36, 17.57], ["Si", -3.71, -3.44, 15.37], ["Si", -3.72, -0.81, 15.38], ["Si", -2.45, -2.87, 17.56], ["Si", -7.44, -1.34, 4.43], ["Si", -1.24, 0.74, 15.38], ["Si", -1.25, 3.43, 15.37], ["Si", -4.99, -2.87, 4.44], ["Si", -4.95, 2.91, 4.38], ["Si", -3.71, 0.79, 2.18], ["Si", -8.65, -9.17, 6.55], ["Si", -2.47, 1.33, 4.38], ["Si", -7.45, -5.56, 8.73], ["Si", -6.16, -7.64, 6.52], ["Si", -6.18, -5.0, 6.59], ["Si", -4.92, -7.09, 8.72], ["Si", -4.99, -1.35, 8.75], ["Si", -8.65, 4.96, 6.58], ["Si", -8.62, 7.69, 6.63], ["Si", -7.44, 5.61, 8.82], ["Si", -12.36, -1.37, 13.17], ["Si", -11.15, -3.45, 11.02], ["Si", -11.13, -0.77, 10.97], ["Si", -9.88, -2.93, 13.17], ["Si", -9.9, 2.9, 13.18], ["Si", -8.63, 0.82, 10.99], ["Si", -8.62, 3.46, 10.97], ["Si", -7.39, 1.34, 13.14], ["Si", -7.43, 7.1, 13.12], ["Si", -6.19, 5.0, 10.98], ["Si", -6.2, 7.65, 10.92], ["Si", -4.94, 5.58, 13.13], ["Si", -9.89, -1.32, 17.6], ["Si", -8.59, -3.48, 15.32], ["Si", -8.62, -0.8, 15.38], ["Si", -7.43, -2.84, 17.56], ["Si", -7.41, 2.93, 17.56], ["Si", -6.17, 0.75, 15.37], ["Si", -6.17, 3.46, 15.41], ["Si", -4.95, 1.36, 17.57], ["Si", -9.87, 2.84, 4.43], ["Si", -3.75, 4.99, 15.41], ["Si", -3.71, 7.7, 15.34], ["Si", -7.5, 1.33, 4.42], ["Si", -12.38, -5.57, 8.73], ["Si", -11.14, -7.62, 6.56], ["Si", -11.12, -5.02, 6.58], ["Si", -9.88, -7.08, 8.72], ["Si", -9.91, -1.32, 8.78], ["Si", -8.64, -3.44, 6.6], ["Si", -8.68, -0.73, 6.54], ["Si", -7.42, -2.87, 8.75], ["Si", -7.43, 2.86, 8.78], ["Si", -13.67, 0.82, 10.95], ["Si", -1.28, -5.02, 6.59], ["Si", -12.38, 1.32, 13.17], ["Si", 0.01, -1.32, 8.79], ["Si", -11.1, 5.02, 10.98], ["Si", -11.09, 7.64, 10.97], ["Si", -9.87, 5.58, 13.14], ["Si", 2.52, 2.93, 8.77], ["Si", -8.61, 9.16, 10.93], ["Si", -13.57, -0.76, 15.41], ["Si", -7.41, 9.81, 13.17], ["Si", 0.01, -5.61, 13.22], ["Si", -11.15, 0.76, 15.42], ["Si", -11.14, 3.43, 15.38], ["Si", -9.95, 1.34, 17.6], ["Si", -9.87, 7.1, 17.63], ["Si", -8.65, 5.0, 15.38], ["Si", -8.66, 7.67, 15.37], ["Si", -7.41, 5.57, 17.61], ["Si", -7.41, 11.36, 17.57], ["Si", -6.13, 9.27, 15.36], ["Si", -11.12, -0.71, 19.71], ["Si", -9.86, 5.57, 4.34], ["Si", -14.92, -1.32, 8.74], ["Si", -8.7, 0.79, 19.76], ["Si", -13.66, -0.77, 6.6], ["Si", -12.38, -2.9, 8.79], ["Si", -12.41, 2.88, 8.72], ["Si", -11.11, 0.78, 6.54], ["Si", -11.14, 3.41, 6.58], ["Si", -9.89, 1.35, 8.73], ["Si", -9.82, 7.11, 8.82], ["Ti", -3.7, -6.3, 15.36], ["Ti", -1.24, -2.12, 15.39], ["Ti", -3.72, -6.31, 6.56], ["Ti", -4.96, -8.43, 4.38], ["Ti", -3.72, 6.34, 10.97], ["Ti", -6.17, -2.11, 15.39], ["Ti", -7.42, -4.22, 13.17], ["Ti", -8.65, -6.32, 6.56], ["Ti", -6.21, -2.11, 6.59], ["Ti", -12.35, -4.22, 13.17], ["Ti", -8.65, -2.09, 19.74], ["Ti", -8.67, 2.11, 6.6], ["Ti", -4.96, 4.22, 17.56], ["Ti", -6.2, 2.13, 10.97], ["Ti", -11.14, 2.13, 19.75], ["Ti", -12.37, 0.01, 17.57], ["Ti", -13.62, 2.09, 6.6], ["Ti", -8.65, 6.33, 10.98], ["Hf", -1.24, -6.32, 10.98], ["Hf", -2.47, -8.46, 8.77], ["Hf", -1.24, 2.14, 10.98], ["Hf", -2.49, 0.01, 8.78], ["Hf", 0.0, 4.24, 8.78], ["Hf", -2.48, -4.23, 13.2], ["Hf", -3.72, -2.13, 2.21], ["Hf", 0.01, 0.0, 13.18], ["Hf", -6.18, -10.54, 6.55], ["Hf", 2.5, 4.25, 13.16], ["Hf", -1.24, -2.12, 6.59], ["Hf", -2.5, -4.22, 4.39], ["Hf", 1.26, 2.1, 6.58], ["Hf", 0.02, -0.01, 4.39], ["Hf", -4.96, 4.24, 8.77], ["Hf", -3.71, 2.11, 15.37], ["Hf", -4.94, -0.02, 13.18], ["Hf", -1.25, 6.34, 15.35], ["Hf", -2.48, 4.23, 13.18], ["Hf", -4.95, -4.21, 17.54], ["Hf", -7.43, -4.23, 4.4], ["Hf", -3.73, 2.1, 6.59], ["Hf", -4.97, 0.01, 4.39], ["Hf", -6.19, -6.33, 10.96], ["Hf", -7.41, -8.42, 8.75], ["Hf", -3.73, -2.1, 11.0], ["Hf", -4.97, -4.22, 8.8], ["Hf", -11.1, -2.12, 15.37], ["Hf", -8.66, 2.1, 15.38], ["Hf", -9.89, 0.0, 13.19], ["Hf", -6.19, 6.35, 15.37], ["Hf", -7.42, 4.22, 13.18], ["Hf", -4.94, 8.45, 13.13], ["Hf", -11.15, -2.11, 6.59], ["Hf", -7.42, 0.02, 17.58], ["Hf", -6.18, 6.33, 6.59], ["Hf", -7.42, 4.22, 4.37], ["Hf", -8.66, -2.1, 10.98], ["Hf", -9.9, -4.21, 8.79], ["Hf", -7.44, 0.0, 8.77], ["Hf", 1.25, -2.11, 11.0], ["Hf", 0.0, -4.22, 8.78], ["Hf", -8.65, 10.58, 15.37], ["Hf", -9.88, 8.47, 13.16], ["Hf", -9.91, 4.23, 17.58], ["Hf", -11.11, 6.33, 6.59], ["Hf", -7.4, 8.46, 17.55], ["Hf", -13.62, -2.08, 10.96], ["Hf", -14.84, -4.21, 8.79], ["Hf", -11.14, 2.12, 10.96], ["Hf", -12.39, 0.01, 8.76], ["Hf", -9.9, 4.22, 8.78]]}, "notes_on_the_results": {"doubts": ["In r²SCAN, PBEsol and LDA the cells differ so much that the value is over 15% unsure.", "In r²SCAN, PBEsol and LDA a higher range of η moves the value by over 20%.", "The perfect crystal should give zero, but gives 1.1 µΩ·cm in r²SCAN, 1.4 µΩ·cm in PBEsol and 1.4 µΩ·cm in LDA, as the fit can take low transitions between a crystal's own bands for scattering. So the method may not resolve this value, which could be much too high."]}, "run_times": ["relaxations with the learned potential PET-MAD, and not DFT, 4 runs (210 atoms): 27 to 32 s each on 4 vCPUs (AMD EPYC, Intel Xeon).", "PBEsol relaxation, in VASP, 4 runs (210 atoms): 601 to 3,397 s each on 32 vCPUs (AMD EPYC, Intel Xeon).", "r²SCAN single point with optical matrix elements, in VASP, 6 runs (210 atoms): 1,979 to 4,923 s each on 32 vCPUs (AMD EPYC, Intel Xeon).", "PBEsol single point with optical matrix elements, in VASP, 6 runs (210 atoms): 1,251 to 2,320 s each on 32 vCPUs (AMD EPYC).", "LDA single point with optical matrix elements, in VASP, 6 runs (210 atoms): 875 to 3,212 s each on 32 vCPUs (AMD EPYC, Intel Xeon)."]}